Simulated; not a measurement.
{"formula": "V2Ir9Pt", "space_group": "P4/mmm", "property": "Mössbauer parameters", "of": {"nucleus": "193Ir"}, "method": {"name": "r²SCAN", "program": "dft", "known_error": "These runs use's own PAW data, which differ from the ground state's."}, "notes": ["Spin–orbit coupling is left out, which can move the gradients at and beside Ir and Pt. In our tests it moved some heavy elements' by next to nothing, and Bi's in Bi₂Se₃ by over half."], "caution": "Some of these results are doubtful; see the notes after them.", "structure": {"cell": {"a": 3.827, "c": 11.502}, "sites": [["V", "2g", 0, 0, 0.3311], ["Ir", "1c", 0.5, 0.5, 0], ["Ir", "2e", 0, 0.5, 0.5], ["Ir", "2h", 0.5, 0.5, 0.336], ["Ir", "4i", 0, 0.5, 0.1741], ["Pt", "1a", 0, 0, 0]], "relaxed_in": "r²SCAN", "starting_structure": "a calculated one from the Alexandria database"}, "values": {"sites": {"Ir1": {"isomer_shift_mm_per_s": -0.22, "quadrupole_splitting_mm_per_s": 0.62, "Vzz_1e21_V_per_m2": 4.02, "asymmetry": 0, "Vzz_axis": "along c"}, "Ir2": {"isomer_shift_mm_per_s": 0.64, "quadrupole_splitting_mm_per_s": -0.84, "Vzz_1e21_V_per_m2": -5.4, "asymmetry": 0.16, "Vzz_axis": "at right angles to c"}, "Ir3": {"isomer_shift_mm_per_s": 0.72, "quadrupole_splitting_mm_per_s": -1.03, "Vzz_1e21_V_per_m2": -6.7, "asymmetry": 0, "Vzz_axis": "along c"}, "Ir4": {"isomer_shift_mm_per_s": 0.36, "quadrupole_splitting_mm_per_s": -0.36, "Vzz_1e21_V_per_m2": -2.36, "asymmetry": 0.05, "Vzz_axis": "at right angles to c"}}, "mean_isomer_shift_mm_per_s": 0.44}, "ground_state": {"method": "r²SCAN", "program": "dft", "energy_above_hull_meV_per_atom": 34, "magnetic_order": "none"}, "notes_on_the_results": {"notes": ["The parameters are for atoms at rest. Velocities are for the γ ray of 73 keV. The splitting has the sign of eQVzz, for the ground level's tabulated quadrupole moment Q of +751 mb (Stone, IAEA, INDC(NDS)-0833, 2021). A site's number counts its element's sites in the structure's order.", "At Ir2, a coarser mesh of k-points changes the quadrupole splitting by 0.06 mm/s.", "At Ir4, a coarser mesh of k-points changes the quadrupole splitting by 0.02 mm/s.", "By Löwdin's projections in the DFT code, Ir1's d orbitals hold 7.94 electrons, and dxy + dx²−y² − (dxz + dyz)/2 − dz² is +0.01, with z along the axis of Vzz; Ir2's d orbitals hold 7.90 electrons, and dxy + dx²−y² − (dxz + dyz)/2 − dz² is +0.07, with z along the axis of Vzz; Ir3's d orbitals hold 7.87 electrons, and dxy + dx²−y² − (dxz + dyz)/2 − dz² is +0.03, with z along the axis of Vzz. These counts move charge from anions to cations, so they compare only between sites with like neighbours, and to about 0.03 electron. A positive imbalance makes Vzz more positive, but uneven p orbitals, which aren't counted, often outweigh it.", "The isomer shift is against Ir metal, from the density at the nucleus by a straight line that is fitted to the measured shifts of 7 sites. So few sites make the known error itself unsure, and five of them are complex ions, which we calculated in salts of our own choice."]}, "run_times": {"this_property": ["r²SCAN single point with electric field gradients (12 atoms, 1,152 k-points): 87 s on 4 vCPUs (Intel Xeon).", "r²SCAN single point with electric field gradients on a coarser k-mesh as a check (12 atoms, 486 k-points): 23 s on 4 vCPUs (Intel Xeon).", "r²SCAN single point (12 atoms, 486 k-points): 32 s on 4 vCPUs (Intel Xeon).", "Together these used 9.5 vCPU-minutes."]}}